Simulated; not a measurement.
{"formula": "Zn4B6O12Te", "space_group": "I-43m", "property": "piezoelectric response", "method": {"name": "r²SCAN, from the Berry phases and stresses of strained cells, the Born charges and the vibrations at Γ, at 0 K", "program": "dft", "known_error": "In our tests of r²SCAN on three crystals like wurtzite, d₃₃ was 2 to 20% from the measured one, and a soft crystal's coefficients, or those whose electrons' and atoms' parts largely cancel, can be much further off."}, "notes": ["The coefficients are the independent ones of one domain, in Voigt's notation, with x along a and y in the plane of a and b. e is for a held strain, and d for a free crystal. Both change sign in the inverted crystal.", "The values leave out spin–orbit coupling.", "The remaining notes are on the crystal's structure and ground state.", "The gap in r²SCAN is typically 20 to 30% too narrow, by our tests.", "With spin–orbit coupling a gap in r²SCAN is usually too narrow, so it needn't be nearer the real one than the gap without."], "caution": "Some of these results are doubtful; see the notes after them.", "structure": {"cell": {"a": 7.751}, "sites": [["Zn", "8c", 0.1872, 0.1872, 0.1872], ["B", "12d", 0.25, 0.5, 0], ["O", "24g", 0.145, 0.145, 0.4334], ["Te", "2a", 0, 0, 0]], "relaxed_in": "r²SCAN", "starting_structure": "a guess, made by putting other elements into another crystal's structure, and relaxing or resizing it with learned potentials"}, "values": {"largest_longitudinal_e_C_per_m2": 0.05, "largest_longitudinal_d_pC_per_N": 0.2, "largest_shear_d_pC_per_N": 0.4, "size_of_hydrostatic_d_pC_per_N": 0.0, "largest_longitudinal_g_mV_m_per_N": 3.2, "largest_thickness_coupling_k2_percent": 0.0, "largest_shear_thickness_coupling_k2_percent": 0.0, "largest_clamped_film_e31f_C_per_m2": 0.04, "largest_harvesting_figure_GPa": 0.02, "e_C_per_m2": {"e14": -0.04}, "d_pC_per_N": {"d14": -0.4}, "elastic_constants_GPa": {"C11": 288, "C12": 141, "C44": 98.8}}, "ground_state": {"method": "r²SCAN", "program": "dft", "energy_above_hull_meV_per_atom": 1, "magnetic_order": "none"}, "notes_on_the_results": {"notes": ["The longitudinal e is largest in size along [111], at −0.05 C/m². Of that, −0.23 comes from the electrons with the atoms held, and +0.18 from the atoms' shifts, to which the vibration at 858 cm⁻¹ (52% O and 48% B, by kinetic energy) gives +0.34.", "A plate's most nearly longitudinal thickness vibration has a coupling k² of under 0.1%, however the plate is cut. A shear thickness vibration's k² is under 0.1% in any cut.", "In a film that its substrate holds in the plane, the transverse coefficient e₃₁,f, which is the charge on its faces for a stretch in the plane, is up to 0.04 C/m² in size, with the film's normal along (x, y, z) = (0.50, 0.50, 0.71). The harvesting figure e₃₁,f²/ε is under 0.1 GPa.", "In size, the largest longitudinal d is 0.2 pC/N, along [111]. The largest voltage coefficient g of a plate with electrodes on its faces, which is d over the free crystal's permittivity, both along its normal, is 3.2 mV m/N, along [111]. The largest shear coefficient of any cut is 0.4 pC/N in size, with the field along [001], and the shear in the plane normal to the field. The crystal isn't polar, so an equal pressure on all sides gives no polarisation.", "No total e here reaches 0.1 C/m², and two programs' values can differ by 0.02 C/m², so e and the figures that follow from it are rough."]}, "run_times": {"this_property": ["r²SCAN DFPT Γ-point phonons, permittivity and Born charges with their ground state (23 atoms, 4×4×4 k-mesh, further k-points of its own for the field's response): 59 s on 16 vCPUs (Intel Xeon).", "r²SCAN single point with Berry-phase polarisation, 3 runs (23 atoms, 4×4×4 k-mesh): 12 to 22 s each on 4 vCPUs (Intel Xeon), summing to 56 s.", "Together these used 19 vCPU-minutes."]}}